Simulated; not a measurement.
{"series": "Core levels after a step on several surfaces: ZrCl₄ binds at X–H and loses Cl as HCl", "what_changes": "the surface", "about": "These values are gathered from the members' own records, and the series may have further members that aren't given here. A pair of members is compared in the methods that have both. The methods disagree on it if two put it in opposite orders, each by more than any stated margin, and it's otherwise too close to tell if one is within that margin. Signs are counted likewise. A percentage is null where the mean size is within the margin. Agreement between methods doesn't show that they're right.", "quantities": [{"quantity": "Zr 3d5/2 binding energy from the clean face's vacuum level, in eV", "methods_and_checks": ["Plane-wave PAW DFT in VASP 6.6.1, as the difference of total energies with and without a core hole, corrected on a surface for the hole's periodic images. Each functional takes the same structure, which r²SCAN+rVV10 in our DFT code relaxed, mostly from a learned potential's proposal. Each element's binding energies are tied to one measured line, so the functionals' agreement on their size shows little, and it's their changes between members that test them. The runs have a frozen core, and on our test molecules r²SCAN's 2p shifts of Al, Si, P and S were on average 6 to 7% larger than all-electron PySCF's, by up to 0.6 eV, and some metals' were off by as large a share or more. A small shift whose initial- and final-state parts nearly cancel can be off by a larger one. A member with unlike atoms of an element gives the sort that its note names. Unless the quantity names an element, that atom can be of another element from one member to the next, as the one that binds comes first. Outside metals each face has its own zero, its vacuum level, so a change of binding energy between faces includes that of their potentials, and spectra wouldn't show it as it stands. Members can differ in their site and coverage, and their own records have the known errors."], "members": [{"member": "Ge(100)-(2×1), with one OH and one H on each dimer, and every OH on the same side of the row", "note": "3d5/2 of Zr in Cl3Zr, bonded to 3 Cl, and to 2 O of the surface; its own record has a doubt; its sort is unchecked against measurements. Its energy was slow to settle, probably as electrons drifted into a level that the hole pulls down, so every functional's value may include some or all of that transfer.", "r²SCAN": 186.48, "HSE06": 186.52, "PBEsol": 186.06}, {"member": "Si(100)-(2×1), with one H on each dimer atom", "note": "3d5/2 of Zr in Cl3Zr, bonded to 3 Cl, and to Si of the surface; its own record has a doubt; its sort is unchecked against measurements. Its energy was slow to settle, probably as electrons drifted into a level that the hole pulls down, so every functional's value may include some or all of that transfer.", "r²SCAN": 186.32, "HSE06": 186.32, "PBEsol": 185.98}, {"member": "Si₀.₅Ge₀.₅(100)-(2×1), with one H on each dimer atom", "note": "3d5/2 of Zr in Cl3Zr, bonded to 3 Cl, and to Si of the surface; its own record has a doubt; its sort is unchecked against measurements. Its energy was slow to settle, probably as electrons drifted into a level that the hole pulls down, so every functional's value may include some or all of that transfer.", "r²SCAN": 186.19, "HSE06": 186.2, "PBEsol": 185.85}, {"member": "amorphous HfO₂ with 6.7 OH per nm²", "note": "3d5/2 of Zr in Cl3Zr, bonded to 3 Cl, and to 2 O of the surface; its sort is unchecked against measurements", "r²SCAN": 186.43, "HSE06": 186.45, "PBEsol": 186.04}, {"member": "hydroxylated anatase TiO₂(001), with 4.7 terminal OH per nm²", "note": "3d5/2 of Zr in Cl3Zr, bonded to 3 Cl, and to 2 O of the surface; its sort is unchecked against measurements", "r²SCAN": 187.66, "HSE06": 187.71, "PBEsol": 187.24}, {"member": "hydroxylated hexagonal La₂O₃(0001), with 10.0 OH per nm²", "note": "3d5/2 of Zr in Cl3Zr, bonded to 3 Cl, and to 3 O of the surface; its own record has a doubt; its sort is unchecked against measurements. Its energy was slow to settle, as La₂O₃'s is without a hole too.", "r²SCAN": 185.5, "HSE06": 185.53, "PBEsol": 185.09}, {"member": "hydroxylated monoclinic HfO₂(-111), with 2.3 terminal OH and 2.3 bridging OH per nm²", "note": "3d5/2 of Zr in Cl3Zr, bonded to 3 Cl, and to 3 O of the surface; its own record has a doubt; its sort is unchecked against measurements", "r²SCAN": 187.22, "HSE06": 187.27, "PBEsol": 186.8}, {"member": "hydroxylated wurtzite ZnO(0001), with 5.6 bridging OH per nm²", "note": "3d5/2 of Zr in Cl3Zr, bonded to 3 Cl, and to 2 O of the surface; its own record has a doubt; its sort is unchecked against measurements. Its energy was slow to settle, probably as electrons drifted into a level that the hole pulls down, so every functional's value may include some or all of that transfer.", "r²SCAN": 184.75, "HSE06": 184.75, "PBEsol": 184.39}, {"member": "hydroxylated wurtzite ZnO(10-10), with 3.0 terminal OH, 3.0 bridging OH and 3.0 H₂O per nm²", "note": "3d5/2 of Zr in Cl3Zr, bonded to 3 Cl, and to 3 O of the surface; its own record has a doubt; its sort is unchecked against measurements. Its energy was slow to settle, probably as electrons drifted into a level that the hole pulls down, so every functional's value may include some or all of that transfer.", "r²SCAN": 186.88, "HSE06": 187.03, "PBEsol": 186.39}, {"member": "hydroxylated α-Al₂O₃(0001), with 15.3 bridging OH per nm²", "note": "3d5/2 of Zr in Cl3Zr, bonded to 3 Cl, and to 3 O of the surface; its own record has a doubt; its sort is unchecked against measurements", "r²SCAN": 186.3, "HSE06": 186.32, "PBEsol": 185.87}, {"member": "hydroxylated β-Ga₂O₃(010), with 5.8 terminal OH and 5.8 bridging OH per nm²", "note": "3d5/2 of Zr in Cl3Zr, bonded to 3 Cl, and to 3 O of the surface; its own record has a doubt; its sort is unchecked against measurements", "r²SCAN": 187.46, "HSE06": 187.54, "PBEsol": 186.98}, {"member": "β-Si₃N₄(0001) with 6.0 NH₂ and 6.0 NH per nm²", "note": "3d5/2 of Zr in Cl3Zr, bonded to 3 Cl, and to 4 N of the surface; its own record has a doubt; its sort is unchecked against measurements. Its energy was slow to settle, probably as electrons drifted into a level that the hole pulls down, so every functional's value may include some or all of that transfer.", "r²SCAN": 185.41, "HSE06": 185.43, "PBEsol": 184.99}], "agreement": {"margin": 0.1, "all methods": {"on_each_member's_sign": {"agree": 12, "disagree": 0}, "on_each_pair's_order": {"agree": 60, "disagree": 0, "too_close_to_tell": 6}}, "HSE06 against r²SCAN": {"on_each_member's_sign": {"agree": 12, "disagree": 0}, "on_each_pair's_order": {"agree": 63, "disagree": 0, "too_close_to_tell": 3}, "mean_difference": 0.0392, "mean_absolute_difference_as_percent_of_the_mean_size": 0.0, "mean_absolute_difference_in_changes_between_members_as_percent_of_their_mean_size": 4.3}, "PBEsol against r²SCAN": {"on_each_member's_sign": {"agree": 12, "disagree": 0}, "on_each_pair's_order": {"agree": 60, "disagree": 0, "too_close_to_tell": 6}, "mean_difference": -0.41, "mean_absolute_difference_as_percent_of_the_mean_size": 0.2, "mean_absolute_difference_in_changes_between_members_as_percent_of_their_mean_size": 5.4}}}, {"quantity": "Cl 2p3/2 binding energy from the clean face's vacuum level, in eV", "methods_and_checks": ["Plane-wave PAW DFT in VASP 6.6.1, as the difference of total energies with and without a core hole, corrected on a surface for the hole's periodic images. Each functional takes the same structure, which r²SCAN+rVV10 in our DFT code relaxed, mostly from a learned potential's proposal. Each element's binding energies are tied to one measured line, so the functionals' agreement on their size shows little, and it's their changes between members that test them. The runs have a frozen core, and on our test molecules r²SCAN's 2p shifts of Al, Si, P and S were on average 6 to 7% larger than all-electron PySCF's, by up to 0.6 eV, and some metals' were off by as large a share or more. A small shift whose initial- and final-state parts nearly cancel can be off by a larger one. A member with unlike atoms of an element gives the sort that its note names. Unless the quantity names an element, that atom can be of another element from one member to the next, as the one that binds comes first. Outside metals each face has its own zero, its vacuum level, so a change of binding energy between faces includes that of their potentials, and spectra wouldn't show it as it stands. Members can differ in their site and coverage, and their own records have the known errors."], "members": [{"member": "Ge(100)-(2×1), with one OH and one H on each dimer, and every OH on the same side of the row", "note": "2p3/2 of Cl in Cl3Zr, bonded to Zr; its sort is unchecked against measurements", "r²SCAN": 202.87, "HSE06": 202.91, "PBEsol": 202.89}, {"member": "Si(100)-(2×1), with one H on each dimer atom", "note": "2p3/2 of Cl in Cl3Zr, bonded to Zr; its sort is unchecked against measurements", "r²SCAN": 204.18, "HSE06": 204.22, "PBEsol": 204.15}, {"member": "Si₀.₅Ge₀.₅(100)-(2×1), with one H on each dimer atom", "note": "2p3/2 of Cl in Cl3Zr, bonded to Zr; its sort is unchecked against measurements", "r²SCAN": 203.97, "HSE06": 204.01, "PBEsol": 203.94}, {"member": "amorphous HfO₂ with 6.7 OH per nm²", "note": "2p3/2 of Cl in Cl3Zr, bonded to Zr, and to Hf of the surface; its sort is unchecked against measurements", "r²SCAN": 203.16, "HSE06": 203.2, "PBEsol": 203.16}, {"member": "hydroxylated anatase TiO₂(001), with 4.7 terminal OH per nm²", "note": "2p3/2 of Cl in Cl3Zr, bonded to Zr; its sort is unchecked against measurements", "r²SCAN": 204.12, "HSE06": 204.18, "PBEsol": 204.15}, {"member": "hydroxylated hexagonal La₂O₃(0001), with 10.0 OH per nm²", "note": "2p3/2 of Cl in Cl3Zr, bonded to Zr, and to La of the surface; its own record has a doubt; its sort is unchecked against measurements. Its energy was slow to settle, as La₂O₃'s is without a hole too.", "r²SCAN": 202.25, "HSE06": 202.27, "PBEsol": 202.25}, {"member": "hydroxylated monoclinic HfO₂(-111), with 2.3 terminal OH and 2.3 bridging OH per nm²", "note": "2p3/2 of Cl in Cl3Zr, bonded to Zr, and to Hf of the surface; the mean of 1 at 203.50 and 1 at 203.87 in r²SCAN; its own record has a doubt; its sort is unchecked against measurements", "r²SCAN": 203.68, "HSE06": 203.72, "PBEsol": 203.7}, {"member": "hydroxylated wurtzite ZnO(0001), with 5.6 bridging OH per nm²", "note": "2p3/2 of Cl in Cl3Zr, bonded to Zr, and to Zn of the surface; its own record has a doubt; its sort is unchecked against measurements", "r²SCAN": 201.87, "HSE06": 201.86, "PBEsol": 201.89}, {"member": "hydroxylated wurtzite ZnO(10-10), with 3.0 terminal OH, 3.0 bridging OH and 3.0 H₂O per nm²", "note": "2p3/2 of Cl in Cl3Zr, bonded to Zr; its own record has a doubt; its sort is unchecked against measurements", "r²SCAN": 203.01, "HSE06": 203.09, "PBEsol": 202.98}, {"member": "hydroxylated α-Al₂O₃(0001), with 15.3 bridging OH per nm²", "note": "2p3/2 of Cl in Cl3Zr, bonded to Zr; the mean of 1 at 202.39 and 2 at 202.80 in r²SCAN; its own record has a doubt; its sort is unchecked against measurements", "r²SCAN": 202.66, "HSE06": 202.66, "PBEsol": 202.69}, {"member": "hydroxylated β-Ga₂O₃(010), with 5.8 terminal OH and 5.8 bridging OH per nm²", "note": "2p3/2 of Cl in Cl3Zr, bonded to Zr; the mean of 2 at 203.28 and 1 at 203.88 in r²SCAN; its own record has a doubt; its sort is unchecked against measurements", "r²SCAN": 203.48, "HSE06": 203.52, "PBEsol": 203.46}, {"member": "β-Si₃N₄(0001) with 6.0 NH₂ and 6.0 NH per nm²", "note": "2p3/2 of Cl in Cl3Zr, bonded to Zr; the mean of 2 at 201.53 and 1 at 202.04 in r²SCAN; its own record has a doubt; its sort is unchecked against measurements", "r²SCAN": 201.7, "HSE06": 201.7, "PBEsol": 201.77}], "agreement": {"margin": 0.1, "all methods": {"on_each_member's_sign": {"agree": 12, "disagree": 0}, "on_each_pair's_order": {"agree": 64, "disagree": 0, "too_close_to_tell": 2}}, "HSE06 against r²SCAN": {"on_each_member's_sign": {"agree": 12, "disagree": 0}, "on_each_pair's_order": {"agree": 65, "disagree": 0, "too_close_to_tell": 1}, "mean_difference": 0.0325, "mean_absolute_difference_as_percent_of_the_mean_size": 0.0, "mean_absolute_difference_in_changes_between_members_as_percent_of_their_mean_size": 2.9}, "PBEsol against r²SCAN": {"on_each_member's_sign": {"agree": 12, "disagree": 0}, "on_each_pair's_order": {"agree": 64, "disagree": 0, "too_close_to_tell": 2}, "mean_difference": 0.00667, "mean_absolute_difference_as_percent_of_the_mean_size": 0.0, "mean_absolute_difference_in_changes_between_members_as_percent_of_their_mean_size": 3.5}}}, {"quantity": "shift from the substrate's own line, of a surface atom that the species has changed, in eV", "methods_and_checks": ["Plane-wave PAW DFT in VASP 6.6.1, as the difference of total energies with and without a core hole, corrected on a surface for the hole's periodic images. Each functional takes the same structure, which r²SCAN+rVV10 in our DFT code relaxed, mostly from a learned potential's proposal. Each element's binding energies are tied to one measured line, so the functionals' agreement on their size shows little, and it's their changes between members that test them. The runs have a frozen core, and on our test molecules r²SCAN's 2p shifts of Al, Si, P and S were on average 6 to 7% larger than all-electron PySCF's, by up to 0.6 eV, and some metals' were off by as large a share or more. A small shift whose initial- and final-state parts nearly cancel can be off by a larger one. A member with unlike atoms of an element gives the sort that its note names. Unless the quantity names an element, that atom can be of another element from one member to the next, as the one that binds comes first. Outside metals each face has its own zero, its vacuum level, so a change of binding energy between faces includes that of their potentials, and spectra wouldn't show it as it stands. Members can differ in their site and coverage, and their own records have the known errors."], "members": [{"member": "Si(100)-(2×1), with one H on each dimer atom", "note": "2p3/2 of surface Si bonded to 3 Si, and to Zr of the species; its sort is unchecked against measurements", "r²SCAN": -0.22, "HSE06": -0.19, "PBEsol": -0.2}, {"member": "Si₀.₅Ge₀.₅(100)-(2×1), with one H on each dimer atom", "note": "2p3/2 of surface Si bonded to 3 Ge, and to Zr of the species; its sort is unchecked against measurements", "r²SCAN": -0.3, "HSE06": -0.27, "PBEsol": -0.28}, {"member": "TiN(111), with a full layer of NH in the places of the next N", "note": "1s of surface N bonded to 3 Ti, and to Zr of the species; its sort is unchecked against measurements", "r²SCAN": -1.21, "RPBE": -1.21, "PBEsol": -1.21}, {"member": "amorphous HfO₂ with 6.7 OH per nm²", "note": "1s of surface O bonded to Hf, and to Zr of the species; its sort is unchecked against measurements", "r²SCAN": 0.39, "HSE06": 0.37, "PBEsol": 0.33}, {"member": "hydroxylated anatase TiO₂(001), with 4.7 terminal OH per nm²", "note": "1s of surface O bonded to Ti, and to Zr of the species; its sort is unchecked against measurements", "r²SCAN": 0.11, "HSE06": 0.03, "PBEsol": 0.12}, {"member": "hydroxylated hexagonal La₂O₃(0001), with 10.0 OH per nm²", "note": "1s of surface O bonded to 3 La, and to Zr of the species; its own record has a doubt; its sort is unchecked against measurements. Its energy was slow to settle, as La₂O₃'s is without a hole too.", "r²SCAN": 1.08, "HSE06": 1.13, "PBEsol": 0.99}, {"member": "hydroxylated monoclinic HfO₂(-111), with 2.3 terminal OH and 2.3 bridging OH per nm²", "note": "1s of surface O bonded to 2 Hf, and to Zr of the species; its own record has a doubt; its sort is unchecked against measurements", "r²SCAN": -0.12, "HSE06": -0.11, "PBEsol": -0.14}, {"member": "hydroxylated wurtzite ZnO(0001), with 5.6 bridging OH per nm²", "note": "1s of surface O bonded to Zn, and to Zr of the species; its own record has a doubt; its sort is unchecked against measurements. Its polar slab has a field that, by a PBEsol test of one ending, lowers the top's lines against the substrate's own by roughly 0.2 eV, which can be most of a shift.", "r²SCAN": -0.43, "HSE06": -0.34, "PBEsol": -0.52}, {"member": "hydroxylated wurtzite ZnO(10-10), with 3.0 terminal OH, 3.0 bridging OH and 3.0 H₂O per nm²", "note": "1s of surface O bonded to H and Zn, and to Zr of the species; its own record has a doubt; its sort is unchecked against measurements", "r²SCAN": 0.98, "HSE06": 1.02, "PBEsol": 0.84}, {"member": "hydroxylated α-Al₂O₃(0001), with 15.3 bridging OH per nm²", "note": "1s of surface O bonded to 2 Al, and to Zr of the species; its own record has a doubt; its sort is unchecked against measurements", "r²SCAN": -0.11, "HSE06": -0.08, "PBEsol": -0.09}, {"member": "hydroxylated β-Ga₂O₃(010), with 5.8 terminal OH and 5.8 bridging OH per nm²", "note": "1s of surface O bonded to 2 Ga, and to Zr of the species; its own record has a doubt; its sort is unchecked against measurements", "r²SCAN": 0.08, "HSE06": 0.09, "PBEsol": 0.08}, {"member": "β-Si₃N₄(0001) with 6.0 NH₂ and 6.0 NH per nm²", "note": "1s of surface N bonded to 2 Si, and to Zr of the species; its own record has a doubt; its sort is unchecked against measurements", "r²SCAN": -0.51, "HSE06": -0.49, "PBEsol": -0.45}], "agreement": {"margin": 0.1, "all methods": {"on_each_member's_sign": {"agree": 9, "disagree": 0, "too_close_to_tell": 3}, "on_each_pair's_order": {"agree": 59, "disagree": 0, "too_close_to_tell": 7}}, "PBEsol against r²SCAN": {"on_each_member's_sign": {"agree": 10, "disagree": 0, "too_close_to_tell": 2}, "on_each_pair's_order": {"agree": 60, "disagree": 0, "too_close_to_tell": 6}, "mean_difference": -0.0225, "mean_absolute_difference_as_percent_of_the_mean_size": 9.6, "mean_absolute_difference_in_changes_between_members_as_percent_of_their_mean_size": 9.4}, "HSE06 against r²SCAN": {"on_each_member's_sign": {"agree": 8, "disagree": 0, "too_close_to_tell": 3}, "on_each_pair's_order": {"agree": 48, "disagree": 0, "too_close_to_tell": 7}, "mean_difference": 0.0191, "mean_absolute_difference_as_percent_of_the_mean_size": 9.5, "mean_absolute_difference_in_changes_between_members_as_percent_of_their_mean_size": 7.7}}}]}